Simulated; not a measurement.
{"series": "the vacancy at site 253 in a stack of orthorhombic Hf₀.₅Zr₀.₅O₂(100) on amorphous SiO₂, and in stacks of the same bonding, by the share of Zr among Hf and Zr", "what_changes": "the share of Zr among Hf and Zr", "about": "These values are gathered from the members' own records, and the series may have further members that aren't given here. A pair of members is compared in the methods that have both. The methods disagree on it if two put it in opposite orders, each by more than any stated margin, and it's otherwise too close to tell if one is within that margin. Signs are counted likewise. A percentage is null where the mean size is within the margin. Agreement between methods doesn't show that they're right.", "quantities": [{"quantity": "the level +2/+1, in eV over the valence edge that each member names", "methods_and_checks": ["Plane-wave PAW DFT, with waves that fade out about a cutoff of 510 eV and end at 561, the one k-point (¼, ¼, ¼) and 0.01 eV of Gaussian smearing. The meta-GGA r²SCAN and the screened hybrid HSE06 each relaxed all the atoms, at a fixed lattice. Each cell is a periodic stack of 200 to 350 atoms or so, and a charge's images are corrected for in a model of layered dielectrics. Each charge has the lowest form that a search found near that site with the charge kept at the defect. Where a level lies outside the stack's gap, one of its charges is only metastable, and may lie several eV over a form that gives its carrier to the bands. A layer's band edges are calculated apart, in the same functional on a k-mesh, and lined up by the potential at its inner atoms. They are the bulk material's, and lack a thin layer's confinement, though a monolayer's are those of the lone sheet. A crystal's have r²SCAN's shift from spin–orbit coupling, which nothing else has, and a glass's lie in the tails of its bands. Against 10 measured levels of dangling bonds at Si and SiC under SiO₂, HSE06 was 0.58 eV off on average (28% of the gap). That failed our check, as it did no better between like cases than predicting no change. On Si its +1/0 levels were on average 0.31 eV too low (28%), and its 0/−1 levels 0.13 eV too high (12%). On SiC those of a C adatom over a second-layer C, which may not be the measured centre, were 2.01 eV too high (62%). Against 46 measured levels of main-group defects in bulk crystals, placed in the middle of such stacks' channels, HSE06 gave a value for 43, and was 0.13 eV off on average (7% of the gap). That missed our marks, but beat predicting no change between like cases. Against 24 measured levels of transition metals placed likewise, HSE06 was 0.18 eV off on average (13% of the gap). That passed our check. Against 9 measured levels in insulators, which are less surely assigned, HSE06 gave a value for 7, and was 0.54 eV off on average (8% of the insulator's calculated gap), mostly too low. That missed our marks, but beat predicting no change between like cases. Against 36 measured valence offsets at insulators, HSE06 was 0.73 eV off on average (36% of their size), mostly too low. That missed our marks, but beat predicting no change between like cases. HSE06's isotropic hyperfine couplings were a median of 22% from 9 measured ones. That missed our marks, but beat predicting no change between like cases."], "members": [{"member": "0%: a vacancy of O, 4.4 Å into the amorphous SiO₂ from interface 1, orthorhombic HfO₂(100) under amorphous SiO₂ (at O253, which was bonded to two Si), from the valence edge of orthorhombic HfO₂", "note": "In HSE06 these two charges are never the lowest together. A cell of twice the area moves HSE06's energy of charge +2 by +0.19 eV, so the values aren't converged to better than that.", "HSE06": 4.25, "HISS": 4.93, "TASK": 3.77, "r²SCAN": 3.42}, {"member": "50%: a vacancy of O, 4.4 Å into the amorphous SiO₂ from interface 1, orthorhombic Hf₀.₅Zr₀.₅O₂(100) under amorphous SiO₂ (at O253, which was bonded to two Si), from the valence edge of orthorhombic Hf₀.₅Zr₀.₅O₂", "note": "In HSE06 these two charges are never the lowest together. A cell of twice the area moves HSE06's energy of charge +2 by +0.17 eV, so the values aren't converged to better than that.", "HSE06": 4.2, "HISS": 4.89, "TASK": 3.69, "r²SCAN": 3.39}], "agreement": {"margin": 0.05, "HISS against HSE06": {"on_each_member's_sign": {"agree": 2, "disagree": 0}, "on_each_pair's_order": {"agree": 0, "disagree": 0, "too_close_to_tell": 1}, "mean_difference": 0.685, "mean_absolute_difference_as_percent_of_the_mean_size": 16.2, "mean_absolute_difference_in_changes_between_members_as_percent_of_their_mean_size": null}, "TASK against HSE06": {"on_each_member's_sign": {"agree": 2, "disagree": 0}, "on_each_pair's_order": {"agree": 0, "disagree": 0, "too_close_to_tell": 1}, "mean_difference": -0.495, "mean_absolute_difference_as_percent_of_the_mean_size": 11.7, "mean_absolute_difference_in_changes_between_members_as_percent_of_their_mean_size": null}, "r²SCAN against HSE06": {"on_each_member's_sign": {"agree": 2, "disagree": 0}, "on_each_pair's_order": {"agree": 0, "disagree": 0, "too_close_to_tell": 1}, "mean_difference": -0.82, "mean_absolute_difference_as_percent_of_the_mean_size": 19.4, "mean_absolute_difference_in_changes_between_members_as_percent_of_their_mean_size": null}}}, {"quantity": "the level +2/0, in eV over the valence edge that each member names", "methods_and_checks": ["Plane-wave PAW DFT, with waves that fade out about a cutoff of 510 eV and end at 561, the one k-point (¼, ¼, ¼) and 0.01 eV of Gaussian smearing. The meta-GGA r²SCAN and the screened hybrid HSE06 each relaxed all the atoms, at a fixed lattice. Each cell is a periodic stack of 200 to 350 atoms or so, and a charge's images are corrected for in a model of layered dielectrics. Each charge has the lowest form that a search found near that site with the charge kept at the defect. Where a level lies outside the stack's gap, one of its charges is only metastable, and may lie several eV over a form that gives its carrier to the bands. A layer's band edges are calculated apart, in the same functional on a k-mesh, and lined up by the potential at its inner atoms. They are the bulk material's, and lack a thin layer's confinement, though a monolayer's are those of the lone sheet. A crystal's have r²SCAN's shift from spin–orbit coupling, which nothing else has, and a glass's lie in the tails of its bands. Against 10 measured levels of dangling bonds at Si and SiC under SiO₂, HSE06 was 0.58 eV off on average (28% of the gap). That failed our check, as it did no better between like cases than predicting no change. On Si its +1/0 levels were on average 0.31 eV too low (28%), and its 0/−1 levels 0.13 eV too high (12%). On SiC those of a C adatom over a second-layer C, which may not be the measured centre, were 2.01 eV too high (62%). Against 46 measured levels of main-group defects in bulk crystals, placed in the middle of such stacks' channels, HSE06 gave a value for 43, and was 0.13 eV off on average (7% of the gap). That missed our marks, but beat predicting no change between like cases. Against 24 measured levels of transition metals placed likewise, HSE06 was 0.18 eV off on average (13% of the gap). That passed our check. Against 9 measured levels in insulators, which are less surely assigned, HSE06 gave a value for 7, and was 0.54 eV off on average (8% of the insulator's calculated gap), mostly too low. That missed our marks, but beat predicting no change between like cases. Against 36 measured valence offsets at insulators, HSE06 was 0.73 eV off on average (36% of their size), mostly too low. That missed our marks, but beat predicting no change between like cases. HSE06's isotropic hyperfine couplings were a median of 22% from 9 measured ones. That missed our marks, but beat predicting no change between like cases."], "members": [{"member": "0%: a vacancy of O, 4.4 Å into the amorphous SiO₂ from interface 1, orthorhombic HfO₂(100) under amorphous SiO₂ (at O253, which was bonded to two Si), from the valence edge of orthorhombic HfO₂", "note": "A cell of twice the area moves HSE06's energy of charge +2 by +0.19 eV, so the values aren't converged to better than that.", "HSE06": 4.22, "HISS": 4.96, "TASK": 3.78, "r²SCAN": 3.44}, {"member": "50%: a vacancy of O, 4.4 Å into the amorphous SiO₂ from interface 1, orthorhombic Hf₀.₅Zr₀.₅O₂(100) under amorphous SiO₂ (at O253, which was bonded to two Si), from the valence edge of orthorhombic Hf₀.₅Zr₀.₅O₂", "note": "A cell of twice the area moves HSE06's energy of charge +2 by +0.17 eV, so the values aren't converged to better than that.", "HSE06": 4.18, "HISS": 4.94, "TASK": 3.77, "r²SCAN": 3.41}], "agreement": {"margin": 0.05, "HISS against HSE06": {"on_each_member's_sign": {"agree": 2, "disagree": 0}, "on_each_pair's_order": {"agree": 0, "disagree": 0, "too_close_to_tell": 1}, "mean_difference": 0.75, "mean_absolute_difference_as_percent_of_the_mean_size": 17.9, "mean_absolute_difference_in_changes_between_members_as_percent_of_their_mean_size": null}, "TASK against HSE06": {"on_each_member's_sign": {"agree": 2, "disagree": 0}, "on_each_pair's_order": {"agree": 0, "disagree": 0, "too_close_to_tell": 1}, "mean_difference": -0.425, "mean_absolute_difference_as_percent_of_the_mean_size": 10.1, "mean_absolute_difference_in_changes_between_members_as_percent_of_their_mean_size": null}, "r²SCAN against HSE06": {"on_each_member's_sign": {"agree": 2, "disagree": 0}, "on_each_pair's_order": {"agree": 0, "disagree": 0, "too_close_to_tell": 1}, "mean_difference": -0.775, "mean_absolute_difference_as_percent_of_the_mean_size": 18.5, "mean_absolute_difference_in_changes_between_members_as_percent_of_their_mean_size": null}}}, {"quantity": "the level +1/0, in eV over the valence edge that each member names", "methods_and_checks": ["Plane-wave PAW DFT, with waves that fade out about a cutoff of 510 eV and end at 561, the one k-point (¼, ¼, ¼) and 0.01 eV of Gaussian smearing. The meta-GGA r²SCAN and the screened hybrid HSE06 each relaxed all the atoms, at a fixed lattice. Each cell is a periodic stack of 200 to 350 atoms or so, and a charge's images are corrected for in a model of layered dielectrics. Each charge has the lowest form that a search found near that site with the charge kept at the defect. Where a level lies outside the stack's gap, one of its charges is only metastable, and may lie several eV over a form that gives its carrier to the bands. A layer's band edges are calculated apart, in the same functional on a k-mesh, and lined up by the potential at its inner atoms. They are the bulk material's, and lack a thin layer's confinement, though a monolayer's are those of the lone sheet. A crystal's have r²SCAN's shift from spin–orbit coupling, which nothing else has, and a glass's lie in the tails of its bands. Against 10 measured levels of dangling bonds at Si and SiC under SiO₂, HSE06 was 0.58 eV off on average (28% of the gap). That failed our check, as it did no better between like cases than predicting no change. On Si its +1/0 levels were on average 0.31 eV too low (28%), and its 0/−1 levels 0.13 eV too high (12%). On SiC those of a C adatom over a second-layer C, which may not be the measured centre, were 2.01 eV too high (62%). Against 46 measured levels of main-group defects in bulk crystals, placed in the middle of such stacks' channels, HSE06 gave a value for 43, and was 0.13 eV off on average (7% of the gap). That missed our marks, but beat predicting no change between like cases. Against 24 measured levels of transition metals placed likewise, HSE06 was 0.18 eV off on average (13% of the gap). That passed our check. Against 9 measured levels in insulators, which are less surely assigned, HSE06 gave a value for 7, and was 0.54 eV off on average (8% of the insulator's calculated gap), mostly too low. That missed our marks, but beat predicting no change between like cases. Against 36 measured valence offsets at insulators, HSE06 was 0.73 eV off on average (36% of their size), mostly too low. That missed our marks, but beat predicting no change between like cases. HSE06's isotropic hyperfine couplings were a median of 22% from 9 measured ones. That missed our marks, but beat predicting no change between like cases."], "members": [{"member": "0%: a vacancy of O, 4.4 Å into the amorphous SiO₂ from interface 1, orthorhombic HfO₂(100) under amorphous SiO₂ (at O253, which was bonded to two Si), from the valence edge of orthorhombic HfO₂", "note": "In HSE06 these two charges are never the lowest together. A cell of twice the area moves HSE06's energy of charge +2 by +0.19 eV, so the values aren't converged to better than that.", "HSE06": 4.19, "HISS": 4.99, "TASK": 3.79, "r²SCAN": 3.46}, {"member": "50%: a vacancy of O, 4.4 Å into the amorphous SiO₂ from interface 1, orthorhombic Hf₀.₅Zr₀.₅O₂(100) under amorphous SiO₂ (at O253, which was bonded to two Si), from the valence edge of orthorhombic Hf₀.₅Zr₀.₅O₂", "note": "In HSE06 these two charges are never the lowest together. A cell of twice the area moves HSE06's energy of charge +2 by +0.17 eV, so the values aren't converged to better than that.", "HSE06": 4.16, "HISS": 4.99, "TASK": 3.85, "r²SCAN": 3.43}], "agreement": {"margin": 0.05, "HISS against HSE06": {"on_each_member's_sign": {"agree": 2, "disagree": 0}, "on_each_pair's_order": {"agree": 0, "disagree": 0, "too_close_to_tell": 1}, "mean_difference": 0.815, "mean_absolute_difference_as_percent_of_the_mean_size": 19.5, "mean_absolute_difference_in_changes_between_members_as_percent_of_their_mean_size": null}, "TASK against HSE06": {"on_each_member's_sign": {"agree": 2, "disagree": 0}, "on_each_pair's_order": {"agree": 0, "disagree": 0, "too_close_to_tell": 1}, "mean_difference": -0.355, "mean_absolute_difference_as_percent_of_the_mean_size": 8.5, "mean_absolute_difference_in_changes_between_members_as_percent_of_their_mean_size": null}, "r²SCAN against HSE06": {"on_each_member's_sign": {"agree": 2, "disagree": 0}, "on_each_pair's_order": {"agree": 0, "disagree": 0, "too_close_to_tell": 1}, "mean_difference": -0.73, "mean_absolute_difference_as_percent_of_the_mean_size": 17.5, "mean_absolute_difference_in_changes_between_members_as_percent_of_their_mean_size": null}}}, {"quantity": "the formation energy of charge +2, in eV, with atoms exchanged with their elements and the Fermi level at the valence edge that each member names", "methods_and_checks": ["Plane-wave PAW DFT, with waves that fade out about a cutoff of 510 eV and end at 561, the one k-point (¼, ¼, ¼) and 0.01 eV of Gaussian smearing. The meta-GGA r²SCAN and the screened hybrid HSE06 each relaxed all the atoms, at a fixed lattice. Each cell is a periodic stack of 200 to 350 atoms or so, and a charge's images are corrected for in a model of layered dielectrics. Each charge has the lowest form that a search found near that site with the charge kept at the defect. Where a level lies outside the stack's gap, one of its charges is only metastable, and may lie several eV over a form that gives its carrier to the bands. A layer's band edges are calculated apart, in the same functional on a k-mesh, and lined up by the potential at its inner atoms. They are the bulk material's, and lack a thin layer's confinement, though a monolayer's are those of the lone sheet. A crystal's have r²SCAN's shift from spin–orbit coupling, which nothing else has, and a glass's lie in the tails of its bands. Against 10 measured levels of dangling bonds at Si and SiC under SiO₂, HSE06 was 0.58 eV off on average (28% of the gap). That failed our check, as it did no better between like cases than predicting no change. On Si its +1/0 levels were on average 0.31 eV too low (28%), and its 0/−1 levels 0.13 eV too high (12%). On SiC those of a C adatom over a second-layer C, which may not be the measured centre, were 2.01 eV too high (62%). Against 46 measured levels of main-group defects in bulk crystals, placed in the middle of such stacks' channels, HSE06 gave a value for 43, and was 0.13 eV off on average (7% of the gap). That missed our marks, but beat predicting no change between like cases. Against 24 measured levels of transition metals placed likewise, HSE06 was 0.18 eV off on average (13% of the gap). That passed our check. Against 9 measured levels in insulators, which are less surely assigned, HSE06 gave a value for 7, and was 0.54 eV off on average (8% of the insulator's calculated gap), mostly too low. That missed our marks, but beat predicting no change between like cases. Against 36 measured valence offsets at insulators, HSE06 was 0.73 eV off on average (36% of their size), mostly too low. That missed our marks, but beat predicting no change between like cases. HSE06's isotropic hyperfine couplings were a median of 22% from 9 measured ones. That missed our marks, but beat predicting no change between like cases."], "members": [{"member": "0%: a vacancy of O, 4.4 Å into the amorphous SiO₂ from interface 1, orthorhombic HfO₂(100) under amorphous SiO₂ (at O253, which was bonded to two Si), from the valence edge of orthorhombic HfO₂", "note": "A cell of twice the area moves HSE06's energy of charge +2 by +0.19 eV, so the values aren't converged to better than that.", "HSE06": -2.52, "HISS": -3.53, "r²SCAN": -0.78}, {"member": "50%: a vacancy of O, 4.4 Å into the amorphous SiO₂ from interface 1, orthorhombic Hf₀.₅Zr₀.₅O₂(100) under amorphous SiO₂ (at O253, which was bonded to two Si), from the valence edge of orthorhombic Hf₀.₅Zr₀.₅O₂", "note": "A cell of twice the area moves HSE06's energy of charge +2 by +0.17 eV, so the values aren't converged to better than that.", "HSE06": -2.56, "HISS": -3.56, "r²SCAN": -0.86}], "agreement": {"margin": 0.05, "all methods": {"on_each_member's_sign": {"agree": 2, "disagree": 0}, "on_each_pair's_order": {"agree": 0, "disagree": 0, "too_close_to_tell": 1}}, "HISS against HSE06": {"on_each_member's_sign": {"agree": 2, "disagree": 0}, "on_each_pair's_order": {"agree": 0, "disagree": 0, "too_close_to_tell": 1}, "mean_difference": -1.0, "mean_absolute_difference_as_percent_of_the_mean_size": 39.6, "mean_absolute_difference_in_changes_between_members_as_percent_of_their_mean_size": null}, "r²SCAN against HSE06": {"on_each_member's_sign": {"agree": 2, "disagree": 0}, "on_each_pair's_order": {"agree": 0, "disagree": 0, "too_close_to_tell": 1}, "mean_difference": 1.72, "mean_absolute_difference_as_percent_of_the_mean_size": 67.7, "mean_absolute_difference_in_changes_between_members_as_percent_of_their_mean_size": null}}}, {"quantity": "the formation energy of charge +1, in eV, with atoms exchanged with their elements and the Fermi level at the valence edge that each member names", "methods_and_checks": ["Plane-wave PAW DFT, with waves that fade out about a cutoff of 510 eV and end at 561, the one k-point (¼, ¼, ¼) and 0.01 eV of Gaussian smearing. The meta-GGA r²SCAN and the screened hybrid HSE06 each relaxed all the atoms, at a fixed lattice. Each cell is a periodic stack of 200 to 350 atoms or so, and a charge's images are corrected for in a model of layered dielectrics. Each charge has the lowest form that a search found near that site with the charge kept at the defect. Where a level lies outside the stack's gap, one of its charges is only metastable, and may lie several eV over a form that gives its carrier to the bands. A layer's band edges are calculated apart, in the same functional on a k-mesh, and lined up by the potential at its inner atoms. They are the bulk material's, and lack a thin layer's confinement, though a monolayer's are those of the lone sheet. A crystal's have r²SCAN's shift from spin–orbit coupling, which nothing else has, and a glass's lie in the tails of its bands. Against 10 measured levels of dangling bonds at Si and SiC under SiO₂, HSE06 was 0.58 eV off on average (28% of the gap). That failed our check, as it did no better between like cases than predicting no change. On Si its +1/0 levels were on average 0.31 eV too low (28%), and its 0/−1 levels 0.13 eV too high (12%). On SiC those of a C adatom over a second-layer C, which may not be the measured centre, were 2.01 eV too high (62%). Against 46 measured levels of main-group defects in bulk crystals, placed in the middle of such stacks' channels, HSE06 gave a value for 43, and was 0.13 eV off on average (7% of the gap). That missed our marks, but beat predicting no change between like cases. Against 24 measured levels of transition metals placed likewise, HSE06 was 0.18 eV off on average (13% of the gap). That passed our check. Against 9 measured levels in insulators, which are less surely assigned, HSE06 gave a value for 7, and was 0.54 eV off on average (8% of the insulator's calculated gap), mostly too low. That missed our marks, but beat predicting no change between like cases. Against 36 measured valence offsets at insulators, HSE06 was 0.73 eV off on average (36% of their size), mostly too low. That missed our marks, but beat predicting no change between like cases. HSE06's isotropic hyperfine couplings were a median of 22% from 9 measured ones. That missed our marks, but beat predicting no change between like cases."], "members": [{"member": "0%: a vacancy of O, 4.4 Å into the amorphous SiO₂ from interface 1, orthorhombic HfO₂(100) under amorphous SiO₂ (at O253, which was bonded to two Si), from the valence edge of orthorhombic HfO₂", "note": "A cell of twice the area moves HSE06's energy of charge +2 by +0.19 eV, so the values aren't converged to better than that.", "HSE06": 1.73, "HISS": 1.4, "r²SCAN": 2.65}, {"member": "50%: a vacancy of O, 4.4 Å into the amorphous SiO₂ from interface 1, orthorhombic Hf₀.₅Zr₀.₅O₂(100) under amorphous SiO₂ (at O253, which was bonded to two Si), from the valence edge of orthorhombic Hf₀.₅Zr₀.₅O₂", "note": "A cell of twice the area moves HSE06's energy of charge +2 by +0.17 eV, so the values aren't converged to better than that.", "HSE06": 1.64, "HISS": 1.32, "r²SCAN": 2.53}], "agreement": {"margin": 0.05, "all methods": {"on_each_member's_sign": {"agree": 2, "disagree": 0}, "on_each_pair's_order": {"agree": 1, "disagree": 0}}, "HISS against HSE06": {"on_each_member's_sign": {"agree": 2, "disagree": 0}, "on_each_pair's_order": {"agree": 1, "disagree": 0}, "mean_difference": -0.325, "mean_absolute_difference_as_percent_of_the_mean_size": 19.3, "mean_absolute_difference_in_changes_between_members_as_percent_of_their_mean_size": 11.1}, "r²SCAN against HSE06": {"on_each_member's_sign": {"agree": 2, "disagree": 0}, "on_each_pair's_order": {"agree": 1, "disagree": 0}, "mean_difference": 0.905, "mean_absolute_difference_as_percent_of_the_mean_size": 53.7, "mean_absolute_difference_in_changes_between_members_as_percent_of_their_mean_size": 33.3}}}, {"quantity": "the formation energy of charge 0, in eV, with atoms exchanged with their elements", "methods_and_checks": ["Plane-wave PAW DFT, with waves that fade out about a cutoff of 510 eV and end at 561, the one k-point (¼, ¼, ¼) and 0.01 eV of Gaussian smearing. The meta-GGA r²SCAN and the screened hybrid HSE06 each relaxed all the atoms, at a fixed lattice. Each cell is a periodic stack of 200 to 350 atoms or so, and a charge's images are corrected for in a model of layered dielectrics. Each charge has the lowest form that a search found near that site with the charge kept at the defect. Where a level lies outside the stack's gap, one of its charges is only metastable, and may lie several eV over a form that gives its carrier to the bands. A layer's band edges are calculated apart, in the same functional on a k-mesh, and lined up by the potential at its inner atoms. They are the bulk material's, and lack a thin layer's confinement, though a monolayer's are those of the lone sheet. A crystal's have r²SCAN's shift from spin–orbit coupling, which nothing else has, and a glass's lie in the tails of its bands. Against 10 measured levels of dangling bonds at Si and SiC under SiO₂, HSE06 was 0.58 eV off on average (28% of the gap). That failed our check, as it did no better between like cases than predicting no change. On Si its +1/0 levels were on average 0.31 eV too low (28%), and its 0/−1 levels 0.13 eV too high (12%). On SiC those of a C adatom over a second-layer C, which may not be the measured centre, were 2.01 eV too high (62%). Against 46 measured levels of main-group defects in bulk crystals, placed in the middle of such stacks' channels, HSE06 gave a value for 43, and was 0.13 eV off on average (7% of the gap). That missed our marks, but beat predicting no change between like cases. Against 24 measured levels of transition metals placed likewise, HSE06 was 0.18 eV off on average (13% of the gap). That passed our check. Against 9 measured levels in insulators, which are less surely assigned, HSE06 gave a value for 7, and was 0.54 eV off on average (8% of the insulator's calculated gap), mostly too low. That missed our marks, but beat predicting no change between like cases. Against 36 measured valence offsets at insulators, HSE06 was 0.73 eV off on average (36% of their size), mostly too low. That missed our marks, but beat predicting no change between like cases. HSE06's isotropic hyperfine couplings were a median of 22% from 9 measured ones. That missed our marks, but beat predicting no change between like cases."], "members": [{"member": "0%: a vacancy of O, 4.4 Å into the amorphous SiO₂ from interface 1, orthorhombic HfO₂(100) under amorphous SiO₂ (at O253, which was bonded to two Si), from the valence edge of orthorhombic HfO₂", "note": "A cell of twice the area moves HSE06's energy of charge +2 by +0.19 eV, so the values aren't converged to better than that.", "HSE06": 5.91, "HISS": 6.39, "r²SCAN": 6.1}, {"member": "50%: a vacancy of O, 4.4 Å into the amorphous SiO₂ from interface 1, orthorhombic Hf₀.₅Zr₀.₅O₂(100) under amorphous SiO₂ (at O253, which was bonded to two Si), from the valence edge of orthorhombic Hf₀.₅Zr₀.₅O₂", "note": "A cell of twice the area moves HSE06's energy of charge +2 by +0.17 eV, so the values aren't converged to better than that.", "HSE06": 5.8, "HISS": 6.31, "r²SCAN": 5.96}], "agreement": {"margin": 0.05, "all methods": {"on_each_member's_sign": {"agree": 2, "disagree": 0}, "on_each_pair's_order": {"agree": 1, "disagree": 0}}, "HISS against HSE06": {"on_each_member's_sign": {"agree": 2, "disagree": 0}, "on_each_pair's_order": {"agree": 1, "disagree": 0}, "mean_difference": 0.495, "mean_absolute_difference_as_percent_of_the_mean_size": 8.5, "mean_absolute_difference_in_changes_between_members_as_percent_of_their_mean_size": 27.3}, "r²SCAN against HSE06": {"on_each_member's_sign": {"agree": 2, "disagree": 0}, "on_each_pair's_order": {"agree": 1, "disagree": 0}, "mean_difference": 0.175, "mean_absolute_difference_as_percent_of_the_mean_size": 3.0, "mean_absolute_difference_in_changes_between_members_as_percent_of_their_mean_size": 27.3}}}]}